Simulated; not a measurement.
{"formula": "ZrIrSn", "space_group": "P-62c", "property": "relaxed structure and ground state", "method": {"name": "PBE0", "program": "dft", "in_general": "The crystal is relaxed with density functional theory in a plane-wave PAW code, using PBE0, a hybrid functional with a quarter of exact exchange, with spin. DFT starts from a learned potential's guess (PET-MAD or PET-OMat) where that lies near the starting structure, and from the starting structure too where the guess goes far. A few collinear magnetic orders are tried wherever a moment survives, and the relaxation keeps the starting symmetry unless such an order lowers it. All this is at 0 K, for perfectly ordered crystals, without zero-point energy, spin–orbit coupling, a Hubbard U or long-range dispersion forces. Here r²SCAN relaxes each crystal first and searches its magnetic orders. PBE0 then relaxes it again on a coarser k-mesh, and its energy is corrected to the usual mesh by the change that r²SCAN shows between the two. In HSE06, where we tested it, that leaves an error of about 2 meV per atom in an insulator, and up to 20 in a metal. Where both functionals give a crystal no moments and a gap of over 0.15 eV, and r²SCAN shows that the coarser mesh displaces its structure, that is corrected in the same way."}, "notes": ["PBE0 began from r²SCAN's result, and ran on a coarser k-mesh. Its energy is corrected to the usual mesh by the change that r²SCAN shows between the two, which in a metal leaves it uncertain by 5 to 20 meV per atom."], "structure": {"cell": {"a": 7.328, "c": 7.344}, "sites": [["Zr", "6h", 0.0186, 0.4047, 0.25], ["Ir", "2b", 0, 0, 0.25], ["Ir", "4f", "1/3", "2/3", 0.5382], ["Sn", "6g", 0.7298, 0, 0]], "relaxed_in": "PBE0", "starting_structure": "a calculated one from the Materials Project", "before_relaxation": {"space_group": "P-62c", "cell": {"a": 7.352, "c": 7.406}, "sites": [["Zr", "6h", 0.0189, 0.4045, 0.25], ["Ir", "2b", 0, 0, 0.25], ["Ir", "4f", "1/3", "2/3", 0.5385], ["Sn", "6g", 0.7296, 0, 0]]}}, "values": {"volume_Å3_per_atom": 18.98, "density_g_per_cm3": 11.73, "formation_energy_eV_per_atom": -0.96, "band_gap_eV": 0.0, "magnetic_order": "none"}, "notes_on_the_results": {"notes": ["Relaxed ZrIrSn: space group P-62c, 18 atoms in the primitive cell, 18.98 Å³ per atom, 11.73 g/cm³", "Neighbours: Zr has 5 Ir (2 at 2.83, 1 at 2.90 and 2 at 3.01 Å), 6 Sn (2 at 3.06, 2 at 3.09 and 2 at 3.22 Å) and 4 Zr (2 at 3.68 and 2 at 3.71 Å). Ir1 has 6 Sn at 2.70 Å and 3 Zr at 2.90 Å. Ir2 has 3 Sn at 2.72 Å, 6 Zr (3 at 2.83 and 3 at 3.01 Å) and 1 Ir at 3.11 Å. Sn has 4 Ir (2 at 2.70 and 2 at 2.72 Å) and 6 Zr (2 at 3.06, 2 at 3.09 and 2 at 3.22 Å). The shortest Sn–Sn distance is 3.43 Å.", "Formation energy: −0.960 eV per atom, from hcp Zr (space group P6_3/mmc), fcc Ir (space group Fm-3m) and grey Sn (space group Fd-3m).", "Magnetism: no moments. No lower state with moments came from a search in r²SCAN, or from a start with high spins in PBE0.", "r²SCAN had relaxed the crystal to 19.21 Å³ per atom.", "Band gap (PBE0): none, so it is a metal."]}, "run_times": {"this_calculation": ["The learned potential PET-MAD, first guess at the structure, which DFT may not use (18 atoms): 11 s on 4 vCPUs (AMD EPYC).", "r²SCAN single point, 5 runs (18 atoms): from 11 s (4×4×4 k-mesh) to 39 s (5×5×5 k-mesh, spin-polarised, light settings) on 4 vCPUs (AMD EPYC), summing to 2.3 min.", "r²SCAN single point, 2 runs (18 atoms, 7×7×7 k-mesh): 17 to 21 s each on 16 vCPUs (AMD EPYC).", "r²SCAN relaxation (18 atoms, 5×5×5 k-mesh, 6 steps): 18 s on 16 vCPUs (AMD EPYC).", "PBE0 single point, 3 runs (18 atoms, 4×4×4 k-mesh): from 2.6 min to 4.2 min (spin-polarised) on 32 vCPUs (AMD EPYC), summing to 10 min.", "PBE0 relaxation (18 atoms, 4×4×4 k-mesh, 6 steps): 15 min on 32 vCPUs (Intel Xeon).", "Together these used 14 vCPU-hours."]}}